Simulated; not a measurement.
{"formula": "Cd5OS4", "space_group": "I-4m2", "property": "point defect", "of": {"defect": "Cd on S's site", "site": ["S", "4f", 0, 0.5, 0.6627]}, "method": {"name": "HSE06 supercell at one k-point, with the atoms held where r²SCAN left them after a search in PBEsol, and corrected for its size", "program": "VASP 6.6.1, with our DFT code for the band gap and the permittivities, and pydefect 0.10.1 for the correction"}, "notes": ["Only the nearest neighbours are listed, so longer bonds may be left out.", "The remaining notes are on the crystal's structure and ground state.", "The gap of an oxide of Zn, Cd, In or tetravalent Sn in r²SCAN is often half the real one."], "caution": "Some of these results are doubtful; see the notes after them.", "values": {"host_band_gap_eV": 1.74, "stable_charges": null, "transition_levels": [{"charges": "+2/+1", "above_valence_band_eV": null, "below_conduction_band_eV": null}, {"charges": "+1/0", "above_valence_band_eV": null, "below_conduction_band_eV": null}]}, "structure": {"cell": {"a": 4.093, "c": 27.639}, "sites": [["Cd", "2a", 0, 0, 0], ["Cd", "4e", 0, 0, 0.2165], ["Cd", "4e", 0, 0, 0.3913], ["O", "2c", 0, 0.5, 0.25], ["S", "4f", 0, 0.5, 0.0543], ["S", "4f", 0, 0.5, 0.6627]], "relaxed_in": "r²SCAN", "starting_structure": "a calculated one, made by putting other elements into a structure from the Materials Project or the Crystallography Open Database and relaxing it with the learned potential PET-OMat"}, "ground_state": {"method": "r²SCAN", "program": "our DFT code", "energy_above_hull_meV_per_atom": 48, "magnetic_order": "none"}, "notes_on_the_results": {"notes": ["Charges from +2 to −4 were calculated, in a supercell of 90 atoms whose images lie 12.3 Å apart. There, at one mean-value k-point, away from Γ, VASP relaxed 27 defect structures with PBEsol, and then, with r²SCAN, the best at each charge that the defect held. A relaxation stops, often at its first step in the second functional, once it is predicted to gain under 4 meV more in the first or 8 meV in the second, and that gain is counted. One that runs out of steps may have up to 50 meV left. The size correction (after Kumagai and Oba) uses a static permittivity of 9.7 to 10.2 by axis. Of two sites it is on the one that is lowest at a charge of −4, by 0.44 eV in PBEsol. Its other charges were started only there, and on another site its levels may differ.", "VASP then ran HSE06 on two of the defect's structures and on the perfect cell, with the atoms held. Those are the states that were stable in r²SCAN or might become so, and the hybrid hasn't tested any other charge. The valence-band top is the perfect cell's highest level, moved by r²SCAN's step from its k-point to the true top, and the gap of 1.7 eV is HSE06's by our DFT code.", "As the Fermi level rises through the gap, the defect's charge seems to go from +2 to +1, then 0. (+2/+1) isn't settled: at a charge of +1, the search for a trapped electron found only one that has at most a quarter of its orbital on any one atom, and whose depth this method can't give. (+1/0) isn't settled: at a charge of +1, the search for a trapped electron found only one that has at most a quarter of its orbital on any one atom, and whose depth this method can't give. It isn't known whether the defect can turn negative.", "Counting from the valence-band top, the study from r²SCAN's energies, in the same gap, has (+2/0) unsettled at 1.64 eV. Not all of that study's levels are settled.", "At a charge of +2, it has 4 Cd at 3.00 Å, where S had 4 Cd at 2.53 Å.", "The study in r²SCAN has these doubts, which the hybrid hasn't tested. A separate search, for the crystal's doping limits, found this defect lower, with a formation energy at the valence-band top of −1.46 eV at a charge of +4 and −1.33 eV at +3, though perhaps on another site. So a stable charge or a level may be missing or wrong here."], "on_the_method": {"known_error": "This sort of defect wasn't checked systematically, but donors' levels deeper than 0.1 eV were 0.3 eV from measured ones on average, and anion vacancies' 0.5 eV."}}, "run_times": {"this_property": ["Our DFT code, r²SCAN single point (10 atoms, 49 k-points): 9 s on 4 vCPUs (AMD EPYC).", "Our DFT code, HSE06 single point with band energies (10 atoms, 81 k-points, bands at 1 k-point): 65 s on 16 vCPUs (AMD EPYC).", "Our DFT code, r²SCAN single point with band energies (10 atoms, 147 k-points, bands at 4 k-points): 14 s on 4 vCPUs (AMD EPYC).", "Our DFT code, r²SCAN DFPT Γ-point phonons, permittivity and Born charges with their ground state (10 atoms, 128 k-points, further k-points of its own for the field's response): 92 s on 16 vCPUs (AMD EPYC).", "pydefect, finite-size charge corrections, 37 runs: 2 to 7 s each on 4 vCPUs (AMD EPYC), summing to 2.0 min.", "Its runs, timed or not, include those on the perfect crystal, and the semilocal search for the defect's structures."]}}